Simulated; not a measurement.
{"formula": "ScGa2", "space_group": "Imma", "property": "phonon-limited electrical resistivity", "method": {"name": "Harmonic phonons and their coupling to the electrons by linear response in r²SCAN, without spin–orbit coupling, and then the Boltzmann equation, whose result our own script scales to the converged plasma energy", "program": "dft", "known_error": "In our tests it gave 0.35 to 1.6 times the measured resistivities of 37 compounds, and typically 0.85 times."}, "notes": ["The mesh of phonons stands for a supercell 11 Å wide. The electrons' smearing of 0.4 eV, with which the phonons were calculated, can hide a weak charge-density wave. For the sums over the Fermi surface, the phonons and their coupling were interpolated onto a much denser mesh.", "The resistivity that is given without an axis is the inverse of the conductivity's mean over directions, the mean free path is a mean too, and the plasma energy a root mean square.", "In our tests on 20 superconductors, λ in r²SCAN was typically 1.5 times the value inferred from experiment."], "caution": "Some of these results are doubtful; see the notes after them.", "structure": {"cell": {"a": 4.086, "b": 6.6, "c": 7.868}, "sites": [["Sc", "4e", 0, 0.25, 0.0596], ["Ga", "8h", 0, 0.0466, 0.6588]], "relaxed_in": "r²SCAN", "starting_structure": "a measured one from the Crystallography Open Database"}, "values": {"resistivity_300K_microohm_cm": 26, "resistivity_by_axis_300K_microohm_cm": {"a": 31, "b": 21, "c": 29}, "resistivity_rise_300K_percent_per_K": 0.37, "resistivity_77K_microohm_cm": 3.9, "resistivity_of_8nm_wire_along_best_of_three_axes_300K_microohm_cm": 29, "current_weighted_mean_free_path_300K_nm": 5.6, "drude_lifetime_300K_fs": 9.8, "electronic_thermal_conductivity_by_wiedemann_franz_300K_W_per_m_K": 28, "plasma_energy_eV": 4.4, "plasma_energy_by_axis_eV": {"a": 4.0, "b": 4.9, "c": 4.1}, "root_mean_square_fermi_speed_1e6_m_per_s": 0.49, "states_of_both_spins_at_fermi_level_per_eV_per_atom": 0.54, "electron_phonon_coupling_lambda": 0.42, "transport_electron_phonon_coupling": 0.46, "phonon_energy_below_which_half_of_the_transport_coupling_lies_meV": 18, "phonon_energy_below_which_half_of_the_resistivity_at_77K_lies_meV": 15}, "ground_state": {"method": "r²SCAN", "program": "dft", "energy_above_hull_meV_per_atom": 0, "magnetic_order": "none"}, "notes_on_the_results": {"notes": ["The density of states is averaged over much less than 0.1 eV, and a mean over that range differs from it.", "In μΩ cm, the resistivity is 1207 times the transport coupling, λ_tr, over the square of the plasma energy in eV, times 0.95 for how fully 300 K excites the phonons, and times 0.95 for the rest: the current favours the states that scatter least, and the bands change within kT of the Fermi level. The rise with temperature and the value at 77 K are by Ziman's formula, which at 77 K lay 10 to 80% above the full Boltzmann equation in our tests.", "The wire is a square one along b, the best of three directions at right angles, whose walls scatter every electron diffusely. Wires in other directions may differ: in our two tests on cubic metals, they gave up to 7% more in NiAl, and about twice as much in ReO₃.", "The mean free path isn't scaled to the converged plasma energy, and its convergence with the mesh for the Fermi surface wasn't checked. With an eighth of the points on the mesh for the Fermi surface, the resistivity comes out within 1%, and the wire's differs by under 1%. The full mesh's density of states is within 3% of the converged one. The phonons' own mesh wasn't refined. At q = (0, 0.5, 0.5) and q = (0.5, 0, 0.5) in the reciprocal axes of the cell that is given, where a distortion would double the primitive cell, the phonons are merely interpolated, so an instability there could be missed.", "The remaining notes are on the crystal's structure and ground state.", "Learned potentials relaxed some other structures of this formula and put them higher, and DFT didn't calculate them, so one may still be lower."]}, "run_times": {"this_property": ["r²SCAN single point, 2 runs (6 atoms): 10 s (96 k-points) and 22 s (864 k-points) on 4 vCPUs.", "r²SCAN relaxation (6 atoms, 360 k-points, 6 steps): 14 s on 4 vCPUs (Intel Xeon 6975P-C).", "r²SCAN DFPT electron–phonon coupling with its ground state, Boltzmann resistivity and Eliashberg equations (6 atoms, 432 k-points, 16-point q-mesh, 8,192-point fine k- and q-mesh): 2.0 h on 60 vCPUs (AMD EPYC).", "Together these used 120 vCPU-hours."]}}